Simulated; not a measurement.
{"formula": "Pt2AgIn2", "space_group": "P4/mbm", "property": "orbital make-up of the electronic states", "method": {"name": "r²SCAN, with Löwdin's projections of the states", "program": "our DFT code", "known_error": "In our tests on 61 crystals, our DFT code and VASP agreed within 0.05 eV on a centre and 1 point on a share nine times in ten, but another choice of orbitals often changes a share by 10 to 60% of itself, and typically moves a centre by 0.1 eV, or by 0.3 for an early metal's d and 0.7 for a metal's p."}, "notes": ["Our DFT code projects the states on free atoms' orbitals, made orthogonal by Löwdin's method, and our own script averages over energy, so counts and shares are approximate.", "A shell's centre is the mean energy of the middle 80% of its filled states, over all its element's atoms, and its marks are the means around their 10% and 90% points. Its count includes its share of the bonds, so a formally empty shell has one too.", "Energies are from the Fermi level, and states are counted down to −12 eV, or −17 for In 5s and In 5p. A shell may have gaps between its marks, so its centre is a mean and needn't be a level. Weight in a distant band can pull a mark far out, and the centre too.", "Densities of states are of both spins, and are converged to about 5%, except beside narrow peaks and in dips. Those at the Fermi level are averaged over about 0.1 eV, so beside a steep edge they take in its tail.", "The rest of the states lies in shells that aren't named, such as most elements' outer s, or in no orbital, as between the atoms. Most metals' empty p shells aren't projected on, so their neighbours' counts and shares take in part of that weight.", "These states are calculated without spin–orbit coupling, which would split In 5p and Pt 5d."], "structure": {"cell": {"a": 7.519, "c": 3.279}, "sites": [["Pt", "4g", 0.1388, 0.6388, 0], ["Ag", "2a", 0, 0, 0], ["In", "4h", 0.3397, 0.8397, 0.5]], "relaxed_in": "r²SCAN", "starting_structure": "a calculated one from the Alexandria database"}, "values": {"filled_shells": {"Pt 5d": {"electrons_per_atom": 9.1, "centre_eV": -3.27, "lower_mark_eV": -5.2, "upper_mark_eV": -1.8}, "Ag 4d": {"electrons_per_atom": 9.8, "centre_eV": -4.53, "lower_mark_eV": -5.3, "upper_mark_eV": -3.0}, "In 5s": {"electrons_per_atom": 1.1, "centre_eV": -6.49, "lower_mark_eV": -9.0, "upper_mark_eV": -2.2}, "In 5p": {"electrons_per_atom": 2.2, "centre_eV": -3.85, "lower_mark_eV": -7.6, "upper_mark_eV": -0.6}}, "states_at_the_fermi_level_per_eV_per_atom": 0.3, "mean_states_per_eV_per_atom_in_ranges_from_the_fermi_level": {"−1.5 to 0 eV": 0.38, "−0.3 to 0 eV": 0.34, "0 to 0.3 eV": 0.27, "0 to 1.5 eV": 0.22}, "shares_at_the_fermi_level_percent": {"In 5p": 41, "Pt 5d": 31, "In 5s": 9, "Ag 4d": 3, "the rest": 16}, "states_at_the_fermi_level_per_eV_per_atom_of_its_element": {"Pt 5d": 0.24, "Ag 4d": 0.04, "In 5s": 0.065, "In 5p": 0.31}}, "ground_state": {"method": "r²SCAN", "program": "our DFT code", "energy_above_hull_meV_per_atom": 79, "magnetic_order": "none"}, "notes_on_the_results": {"notes": ["Within 1.5 eV of the Fermi level the density of states, per eV and atom and averaged over about 0.1 eV, is highest (0.44) at −0.80 eV. Within 1.5 eV of the Fermi level it is lowest (0.18) at +0.85 eV."]}, "run_times": {"this_property": ["Our DFT code, r²SCAN single point with density of states (10 atoms, 275 k-points, 1,620-point k-mesh for the density of states): 18 s on 16 vCPUs (AMD EPYC)."]}}